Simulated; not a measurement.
{"formula": "C12H14F3NO4SSn", "space_group": "P-1", "property": "orbital make-up of the electronic states", "method": {"name": "r²SCAN+rVV10, with Löwdin's projections of the states", "program": "our DFT code", "known_error": "In our tests on 61 crystals, our DFT code and VASP agreed within 0.05 eV on a centre and 1 point on a share nine times in ten, but another choice of orbitals often changes a share by 10 to 60% of itself, and typically moves a centre by 0.1 eV, or by 0.3 for an early metal's d and 0.7 for a metal's p."}, "notes": ["Our DFT code projects the states on free atoms' orbitals, made orthogonal by Löwdin's method, and our own script averages over energy, so counts and shares are approximate.", "A shell's centre is the mean energy of the middle 80% of its filled states, over all its element's atoms, and its marks are the means around their 10% and 90% points. Its count includes its share of the bonds, so a formally empty shell has one too.", "Energies are from the valence-band top, and states are counted down to −12 eV, or −17 for Sn 5s. A shell may have gaps between its marks, so its centre is a mean and needn't be a level. Weight in a distant band can pull a mark far out, and the centre too.", "The shares of the highest filled and the lowest empty state are means over any states that are degenerate with them. Those within 0.3 eV can differ, since a flatter band nearby can outweigh that state.", "The rest of the states lies in shells that aren't named, such as most elements' outer s, or in no orbital, as between the atoms.", "These states are calculated without spin–orbit coupling, which would split Sn 5p.", "The remaining notes are on the crystal's structure and ground state.", "In a crystal of molecules, the gap in r²SCAN+rVV10 was typically 35 to 45% narrower than by G₀W₀ in our tests."], "caution": "Some of these results are doubtful; see the notes after them.", "structure": {"cell": {"a": 6.033, "b": 9.716, "c": 13.446, "alpha": 78.25, "beta": 78.42, "gamma": 72.93}, "sites": [["N", "2i", 0.1078, 0.2756, 0.3027], ["H", "2i", 0.0397, 0.5875, 0.9366], ["H", "2i", 0.031, 0.2422, 0.0213], ["H", "2i", 0.1058, 0.7402, 0.8516], ["H", "2i", 0.1154, 0.4693, 0.7811], ["H", "2i", 0.2069, 0.4459, 0.1919], ["H", "2i", 0.1834, 0.4212, 0.4907], ["H", "2i", 0.1865, 0.6278, 0.3625], ["H", "2i", 0.3199, 0.1376, 0.1429], ["H", "2i", 0.3926, 0.4173, 0.0042], ["H", "2i", 0.4351, 0.2977, 0.2316], ["H", "2i", 0.3825, 0.7296, 0.9478], ["H", "2i", 0.4537, 0.2453, 0.9654], ["H", "2i", 0.4869, 0.3271, 0.7541], ["H", "2i", 0.4906, 0.2267, 0.5319], ["Sn", "2i", 0.2597, 0.0721, 0.4001], ["C", "2i", 0.0229, 0.2948, 0.0867], ["C", "2i", 0.0219, 0.1316, 0.8352], ["C", "2i", 0.1155, 0.6564, 0.6693], ["C", "2i", 0.2281, 0.517, 0.7192], ["C", "2i", 0.232, 0.7361, 0.5795], ["C", "2i", 0.2576, 0.3272, 0.2123], ["C", "2i", 0.2639, 0.256, 0.1193], ["C", "2i", 0.3488, 0.4234, 0.441], ["C", "2i", 0.3501, 0.5435, 0.3663], ["C", "2i", 0.443, 0.2997, 0.0304], ["C", "2i", 0.4549, 0.4311, 0.7035], ["C", "2i", 0.4658, 0.6966, 0.5347], ["O", "2i", 0.1008, 0.8584, 0.5373], ["O", "2i", 0.1545, 0.9437, 0.2988], ["O", "2i", 0.1637, 0.175, 0.6369], ["O", "2i", 0.2483, 0.9238, 0.7293], ["S", "2i", 0.0815, 0.0639, 0.7113], ["F", "2i", 0.0865, 0.9513, 0.0918], ["F", "2i", 0.1129, 0.731, 0.1715], ["F", "2i", 0.2249, 0.1289, 0.8623]], "relaxed_in": "r²SCAN+rVV10", "starting_structure": "a measured one from the Crystallography Open Database"}, "values": {"filled_shells": {"N 2p": {"electrons_per_atom": 3.5, "centre_eV": -4.24, "lower_mark_eV": -8.6, "upper_mark_eV": -0.4}, "H 1s": {"electrons_per_atom": 0.7, "centre_eV": -5.22, "lower_mark_eV": -9.4, "upper_mark_eV": -2.8}, "Sn 5s": {"electrons_per_atom": 1.7, "centre_eV": -4.07, "lower_mark_eV": -9.2, "upper_mark_eV": -0.7}, "Sn 5p": {"electrons_per_atom": 1.2, "centre_eV": -3.34, "lower_mark_eV": -8.3, "upper_mark_eV": -0.7}, "C 2p": {"electrons_per_atom": 2.7, "centre_eV": -5.34, "lower_mark_eV": -9.9, "upper_mark_eV": -2.2}, "O 2p": {"electrons_per_atom": 4.8, "centre_eV": -4.49, "lower_mark_eV": -8.3, "upper_mark_eV": -2.1}, "S 3p": {"electrons_per_atom": 1.4, "centre_eV": -7.55, "lower_mark_eV": -10.9, "upper_mark_eV": -5.4}, "F 2p": {"electrons_per_atom": 5.1, "centre_eV": -7.22, "lower_mark_eV": -10.7, "upper_mark_eV": -5.3}}, "shares_within_0.3_eV_of_the_valence_band_top_percent": {"C 2p": 54, "N 2p": 25, "O 2p": 11, "Sn 5p": 3, "Sn 5s": 3, "H 1s": 2, "the rest": 3}, "shares_within_0.3_eV_of_the_conduction_band_bottom_percent": {"C 2p": 81, "O 2p": 7, "Sn 5p": 5, "N 2p": 3, "the rest": 4}, "shares_of_the_highest_filled_state_percent": {"C 2p": 47, "N 2p": 24, "O 2p": 10, "Sn 5s": 8, "Sn 5p": 6, "H 1s": 1, "the rest": 3}, "shares_of_the_lowest_empty_state_percent": {"C 2p": 75, "Sn 5p": 11, "O 2p": 6, "N 2p": 3, "Sn 5s": 1, "the rest": 4}}, "ground_state": {"method": "r²SCAN+rVV10", "program": "our DFT code", "energy_above_hull_meV_per_atom": 294, "magnetic_order": "none"}, "notes_on_the_results": {"notes": ["What a shell has below the lowest energy that is counted, as in the 2s bands of N, O and F, is left out, so its count can be short. That limit may run through a band here, so the marks and centres of S 3p and F 2p may depend on it.", "The remaining notes are on the crystal's structure and ground state.", "The crystal's relaxation moved far from the starting structure."]}, "run_times": {"this_property": ["Our DFT code, r²SCAN+rVV10 single point with density of states (72 atoms, 45 k-points, 300-point k-mesh for the density of states): 3.8 min on 16 vCPUs (Intel Xeon)."]}}